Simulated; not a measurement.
{"pair": "F–Sb", "atomic_numbers": [9, 51], "series": ["Short-range repulsion between F and another atom", "Short-range repulsion between Sb and another atom"], "about": "The energy of two neutral atoms as they're pushed together, over that of the separate atoms in the same method. It sets how an ion scatters and slows in plasma etching, sputtering and implantation. Each value is that of the lowest electronic state found with the nuclei at rest. A real collision can be too fast to stay in that state, and can eject electrons, and in a solid the neighbours change the last few eV.", "method": "All-electron calculations in PySCF, spin-unrestricted, with scalar relativity (spin-free X2C), Gaussian nuclei, density fitting and no spin–orbit coupling. The basis is Dyall's uncontracted all-electron triple-zeta one, to which we added even-tempered diffuse functions, and d and f functions in its gaps. It has no counterpoise correction. Of the functionals, r²SCAN is the main one, and only ωB97M-V has a term for dispersion.", "search": "At each distance r²SCAN searched the spins and the numbers of filled σ, π, δ and φ orbitals, in the like double-zeta basis, with real orbitals and the symmetry C2v. It moved one electron at a time, tried the neighbouring distances' configurations and orbitals, and tried opposite spins on the two atoms. The other methods ranked up to twelve of its configurations within 2 eV of its lowest, in that basis. Its own lowest few and each of theirs were then run in the triple-zeta basis, where each method gives its lowest. They all start from r²SCAN's orbitals, so they can miss a state that it puts higher or lacks, as where Hartree–Fock would part the two spins further, or slide into another of the same symmetry. No solution's stability was tested, so one may be a saddle point, and too high. For each free atom, up to eight within 2 eV were run in every method. A d-block atom was also run from every high-spin filling of its s and d orbitals, and of their hybrids. Under about 100 eV, Hartree–Fock then made a like search of its own for the pair, and gives the lower of its two results. MP2 and CCSD(T) weren't run on that search's states.", "correlated_methods": "CCSD(T) is unrestricted MP2 in the triple-zeta basis, plus the difference between CCSD(T) and MP2 in the double-zeta one, without its highest empty orbitals. For the pair it's the lowest over the configurations that are lowest in r²SCAN, ωB97M-V or MP2. A run with an amplitude over 0.6 has broken down, and isn't counted, for the pair or for an atom. CCSD(T) also needs the same Hartree–Fock determinant in both bases. So under 100 eV it isn't given where a jump in the difference between their MP2 correlation energies suggests otherwise, as at about 0.2% of points. MP2 and CCSD(T) correlate the outer 30 of the 60 electrons, and are given only at distances where a gap still lies between those and the rest. In MP2 tests of four heavy pairs that freeze shallow shells, that raised the repulsion by up to 4% at 20 to 110 eV, and by up to 16% at a few eV.", "formulas": "ZBL, Kr–C and Molière aren't calculations of this pair. They're the general screened Coulomb formulas that simulators of sputtering and implantation use, with the last two on Firsov's screening length, as in SDTrimSP's manual (Mutzke et al., report IPP 2019-02).", "numerical_checks": "A sample of 89 pairs was searched again, about twice as widely. Atoms with open d shells are the hardest to search, and there is one such atom in 39 of those pairs, and two in 14. Of the sample's 1845 distances, the second search was over 0.05 eV lower at 5 (at worst by 0.08 eV, for Mg–La at 2.2 Å, or 4% of its energy of 2.11 eV), and the first at 4 (at worst by 0.12 eV, for Br–Zr at 2 Å, or 7.1% of its energy of -1.67 eV). At 24 test geometries of 12 pairs, a much finer grid, exact integrals on the same density, and dropping fewer nearly dependent functions each moved r²SCAN's repulsion by at most 0.004 eV, and at most 0.7%.", "lab_check": "This sort of pair hasn't been checked against measurements, which we have only for pairs of noble gases. Pairs of noble gases missed our check against 26 curves of 14 pairs, which were fitted to the scattering of fast beams between 1954 and 1974, and mostly come from one review (Leonas, Sov. Phys. Usp. 15, 266 (1973)). At the middles of those curves, from 0.4 to 78 eV, r²SCAN's closest approach is off by a mean 5.4% (the mark was 5%, the signed mean is +3.7% and the worst 13%), CCSD(T)'s by 5.4% and the ZBL formula's by 9.7%. In its changes between pairs, of a mean 0.61 Å, r²SCAN is off by 21% (the mark was a third), with the right sign in 219 of the 222 over 0.1 Å.", "free_atoms_in_r²SCAN": {"F": {"spin": 1, "highest_filled_level_eV": -10.77}, "Sb": {"spin": 3, "highest_filled_level_eV": -5.83}}, "energies_eV": [{"distance_Å": 0.2, "r²SCAN": 8429.5, "LDA": 8414.2, "PBE0": 8426.9, "ωB97M-V": 8430.2, "Hartree–Fock": 8440.5, "MP2": 8435.2, "CCSD(T)": 8435.9, "ZBL": 8429.3, "Kr–C": 8239.4, "Molière": 7996.4}, {"distance_Å": 0.25, "r²SCAN": 5188.8, "LDA": 5176.1, "PBE0": 5186.9, "ωB97M-V": 5189.4, "Hartree–Fock": 5197.5, "MP2": 5192.2, "CCSD(T)": 5192.9, "ZBL": 5223.4, "Kr–C": 5142.0, "Molière": 5094.6}, {"distance_Å": 0.3, "r²SCAN": 3413.5, "LDA": 3402.0, "PBE0": 3412.1, "ωB97M-V": 3414.2, "Hartree–Fock": 3422.0, "MP2": 3416.2, "CCSD(T)": 3417.0, "ZBL": 3424.1, "Kr–C": 3395.5, "Molière": 3466.0}, {"distance_Å": 0.35, "r²SCAN": 2377.5, "LDA": 2366.8, "PBE0": 2376.4, "ωB97M-V": 2378.4, "Hartree–Fock": 2386.7, "MP2": 2380.2, "CCSD(T)": 2381.1, "ZBL": 2340.2, "Kr–C": 2333.7, "Molière": 2468.5}, {"distance_Å": 0.4, "r²SCAN": 1712.7, "LDA": 1703.1, "PBE0": 1711.8, "ωB97M-V": 1713.7, "Hartree–Fock": 1721.4, "MP2": 1715.6, "CCSD(T)": 1716.3, "ZBL": 1652.3, "Kr–C": 1653.2, "Molière": 1816.6}, {"distance_Å": 0.45, "r²SCAN": 1246.4, "LDA": 1237.8, "PBE0": 1245.5, "ωB97M-V": 1247.2, "Hartree–Fock": 1253.4, "MP2": 1248.9, "CCSD(T)": 1249.5, "ZBL": 1197.7, "Kr–C": 1199.8, "Molière": 1369.1}, {"distance_Å": 0.5, "r²SCAN": 915.0, "LDA": 907.5, "PBE0": 914.2, "ωB97M-V": 915.7, "Hartree–Fock": 921.6, "MP2": 917.1, "CCSD(T)": 917.6, "ZBL": 887.2, "Kr–C": 888.4, "Molière": 1050.3}, {"distance_Å": 0.6, "r²SCAN": 513.7, "LDA": 507.9, "PBE0": 513.1, "ωB97M-V": 514.3, "Hartree–Fock": 519.6, "MP2": 515.2, "CCSD(T)": 515.6, "ZBL": 512.3, "Kr–C": 511.1, "Molière": 641.8}, {"distance_Å": 0.7, "r²SCAN": 305.9, "LDA": 301.1, "PBE0": 305.3, "ωB97M-V": 306.3, "Hartree–Fock": 310.4, "MP2": 306.8, "CCSD(T)": 307.1, "ZBL": 311.6, "Kr–C": 309.4, "Molière": 405.8}, {"distance_Å": 0.8, "r²SCAN": 191.7, "LDA": 187.7, "PBE0": 191.2, "ωB97M-V": 192.0, "Hartree–Fock": 195.5, "MP2": 192.3, "CCSD(T)": 192.5, "ZBL": 197.0, "Kr–C": 194.6, "Molière": 262.6}, {"distance_Å": 0.9, "r²SCAN": 122.6, "LDA": 119.0, "PBE0": 122.2, "ωB97M-V": 123.0, "Hartree–Fock": 126.5, "MP2": 122.7, "CCSD(T)": 123.3, "ZBL": 128.3, "Kr–C": 126.2, "Molière": 172.8}, {"distance_Å": 1.0, "r²SCAN": 74.57, "LDA": 71.65, "PBE0": 74.3, "ωB97M-V": 74.85, "Hartree–Fock": 77.75, "MP2": 74.55, "CCSD(T)": 75.02, "ZBL": 85.56, "Kr–C": 83.67, "Molière": 115.2}, {"distance_Å": 1.1, "r²SCAN": 43.38, "LDA": 41.04, "PBE0": 43.22, "ωB97M-V": 43.59, "Hartree–Fock": 45.87, "MP2": 43.35, "CCSD(T)": 43.66, "ZBL": 58.23, "Kr–C": 56.49, "Molière": 77.56}, {"distance_Å": 1.2, "r²SCAN": 23.82, "LDA": 21.91, "PBE0": 23.76, "ωB97M-V": 24.0, "Hartree–Fock": 25.92, "MP2": 23.81, "CCSD(T)": 24.04, "ZBL": 40.34, "Kr–C": 38.67, "Molière": 52.67}, {"distance_Å": 1.3, "r²SCAN": 11.83, "LDA": 10.2, "PBE0": 11.84, "ωB97M-V": 11.98, "Hartree–Fock": 13.74, "MP2": 11.85, "CCSD(T)": 12.02, "ZBL": 28.39, "Kr–C": 26.77, "Molière": 36.01}, {"distance_Å": 1.4, "r²SCAN": 4.606, "LDA": 3.156, "PBE0": 4.659, "ωB97M-V": 4.725, "Hartree–Fock": 6.435, "MP2": 4.645, "CCSD(T)": 4.793, "ZBL": 20.27, "Kr–C": 18.7, "Molière": 24.77}, {"distance_Å": 1.5, "r²SCAN": 0.336, "LDA": -0.994, "PBE0": 0.419, "ωB97M-V": 0.43, "Hartree–Fock": 2.158, "MP2": 0.392, "CCSD(T)": 0.525, "ZBL": 14.66, "Kr–C": 13.15, "Molière": 17.13}, {"distance_Å": 1.6, "r²SCAN": -2.111, "LDA": -3.36, "PBE0": -2.005, "ωB97M-V": -2.035, "Hartree–Fock": -0.254, "MP2": -2.041, "CCSD(T)": -1.915, "ZBL": 10.74, "Kr–C": 9.304, "Molière": 11.9}, {"distance_Å": 1.8, "r²SCAN": -4.063, "LDA": -5.223, "PBE0": -3.929, "ωB97M-V": -4.012, "Hartree–Fock": -2.088, "MP2": -3.978, "CCSD(T)": -3.851, "ZBL": 5.955, "Kr–C": 4.724, "Molière": 5.803}], "closest_approach": {"about": "The turning point of a head-on collision with that energy in the centre-of-mass frame, by interpolating each method's energies.", "values": [{"energy_eV": 1, "distance_Å": {"r²SCAN": 1.48, "LDA": 1.445, "PBE0": 1.482, "ωB97M-V": 1.483, "Hartree–Fock": 1.54, "MP2": 1.482, "CCSD(T)": 1.486, "ZBL": 2.492, "Kr–C": 2.273, "Molière": 2.304}, "formulas'_errors_in_%_of_r²SCAN's_distance": {"ZBL": 68.4, "Kr–C": 53.6, "Molière": 55.6}, "of_the_methods_but_Hartree–Fock": {"spread_in_%_of_r²SCAN's_distance": 2.7, "against_ZBL": "all stop the atoms closer together"}}, {"energy_eV": 3, "distance_Å": {"r²SCAN": 1.432, "LDA": 1.403, "PBE0": 1.433, "ωB97M-V": 1.434, "Hartree–Fock": 1.475, "MP2": 1.433, "CCSD(T)": 1.436, "ZBL": 2.051, "Kr–C": 1.936, "Molière": 1.987}, "formulas'_errors_in_%_of_r²SCAN's_distance": {"ZBL": 43.2, "Kr–C": 35.3, "Molière": 38.8}, "of_the_methods_but_Hartree–Fock": {"spread_in_%_of_r²SCAN's_distance": 2.3, "against_ZBL": "all stop the atoms closer together"}}, {"energy_eV": 10, "distance_Å": {"r²SCAN": 1.321, "LDA": 1.302, "PBE0": 1.321, "ωB97M-V": 1.323, "Hartree–Fock": 1.345, "MP2": 1.321, "CCSD(T)": 1.323, "ZBL": 1.623, "Kr–C": 1.579, "Molière": 1.648}, "formulas'_errors_in_%_of_r²SCAN's_distance": {"ZBL": 22.9, "Kr–C": 19.5, "Molière": 24.8}, "of_the_methods_but_Hartree–Fock": {"spread_in_%_of_r²SCAN's_distance": 1.6, "against_ZBL": "all stop the atoms closer together"}}, {"energy_eV": 30, "distance_Å": {"r²SCAN": 1.163, "LDA": 1.152, "PBE0": 1.162, "ωB97M-V": 1.164, "Hartree–Fock": 1.175, "MP2": 1.163, "CCSD(T)": 1.164, "ZBL": 1.284, "Kr–C": 1.269, "Molière": 1.349}, "formulas'_errors_in_%_of_r²SCAN's_distance": {"ZBL": 10.4, "Kr–C": 9.1, "Molière": 16.0}, "of_the_methods_but_Hartree–Fock": {"spread_in_%_of_r²SCAN's_distance": 1.1, "against_ZBL": "all stop the atoms closer together"}}, {"energy_eV": 100, "distance_Å": {"r²SCAN": 0.942, "LDA": 0.936, "PBE0": 0.941, "ωB97M-V": 0.943, "Hartree–Fock": 0.949, "MP2": 0.942, "CCSD(T)": 0.943, "ZBL": 0.961, "Kr–C": 0.956, "Molière": 1.035}, "formulas'_errors_in_%_of_r²SCAN's_distance": {"ZBL": 2.0, "Kr–C": 1.5, "Molière": 9.9}, "of_the_methods_but_Hartree–Fock": {"spread_in_%_of_r²SCAN's_distance": 0.8, "against_ZBL": "all stop the atoms closer together"}}, {"energy_eV": 300, "distance_Å": {"r²SCAN": 0.704, "LDA": 0.701, "PBE0": 0.704, "ωB97M-V": 0.704, "Hartree–Fock": 0.707, "MP2": 0.705, "CCSD(T)": 0.705, "ZBL": 0.708, "Kr–C": 0.706, "Molière": 0.769}, "formulas'_errors_in_%_of_r²SCAN's_distance": {"ZBL": 0.6, "Kr–C": 0.3, "Molière": 9.2}, "of_the_methods_but_Hartree–Fock": {"spread_in_%_of_r²SCAN's_distance": 0.6, "against_ZBL": "all stop the atoms closer together"}}, {"energy_eV": 1000, "distance_Å": {"r²SCAN": 0.4855, "LDA": 0.4842, "PBE0": 0.4853, "ωB97M-V": 0.4856, "Hartree–Fock": 0.4866, "MP2": 0.4858, "CCSD(T)": 0.4859, "ZBL": 0.4797, "Kr–C": 0.4799, "Molière": 0.51}, "formulas'_errors_in_%_of_r²SCAN's_distance": {"ZBL": -1.2, "Kr–C": -1.1, "Molière": 5.0}, "of_the_methods_but_Hartree–Fock": {"spread_in_%_of_r²SCAN's_distance": 0.4, "against_ZBL": "all stop the atoms farther apart"}}, {"energy_eV": 3000, "distance_Å": {"r²SCAN": 0.3171, "LDA": 0.3166, "PBE0": 0.3171, "ωB97M-V": 0.3172, "Hartree–Fock": 0.3175, "MP2": 0.3173, "CCSD(T)": 0.3173, "ZBL": 0.3168, "Kr–C": 0.316, "Molière": 0.3206}, "formulas'_errors_in_%_of_r²SCAN's_distance": {"ZBL": -0.1, "Kr–C": -0.4, "Molière": 1.1}, "of_the_methods_but_Hartree–Fock": {"spread_in_%_of_r²SCAN's_distance": 0.2, "against_ZBL": "they disagree on the sign"}}]}, "momentum_transfer_cross_section": {"about": "The classical scattering integral of 1 − cos θ over the impact area, at that energy in the centre-of-mass frame, by our own quadrature. A calculated curve counts only where it's positive, so the pair's attraction is left out. The nuclear stopping is the energy that the moving atom loses to one at rest, integrated over the impact area, and so is that area times half its loss in a head-on collision. It's for the elements' mean masses, and leaves out electronic stopping.", "values": [{"energy_eV": 100, "area_Å²": {"r²SCAN": 3.25, "LDA": 3.2, "PBE0": 3.24, "ωB97M-V": 3.25, "Hartree–Fock": 3.29, "MP2": 3.24, "CCSD(T)": 3.25, "ZBL": 3.48, "Kr–C": 3.44, "Molière": 3.99}, "formulas'_errors_in_%_of_r²SCAN's_area": {"ZBL": 7.2, "Kr–C": 6.0, "Molière": 22.9}, "nuclear_stopping": {"F on Sb": {"energy_in_the_laboratory_eV": 116, "eV_Å²": {"r²SCAN": 87.6, "ZBL": 93.9}}, "Sb on F": {"energy_in_the_laboratory_eV": 741, "eV_Å²": {"r²SCAN": 561.0, "ZBL": 602.0}}}}, {"energy_eV": 300, "area_Å²": {"r²SCAN": 1.96, "LDA": 1.93, "PBE0": 1.95, "ωB97M-V": 1.96, "Hartree–Fock": 1.98, "MP2": 1.96, "CCSD(T)": 1.96, "ZBL": 1.96, "Kr–C": 1.95, "Molière": 2.31}, "formulas'_errors_in_%_of_r²SCAN's_area": {"ZBL": 0.0, "Kr–C": -0.5, "Molière": 18.0}, "nuclear_stopping": {"F on Sb": {"energy_in_the_laboratory_eV": 347, "eV_Å²": {"r²SCAN": 158.0, "ZBL": 158.0}}, "Sb on F": {"energy_in_the_laboratory_eV": 2223, "eV_Å²": {"r²SCAN": 1020.0, "ZBL": 1020.0}}}}, {"energy_eV": 1000, "area_Å²": {"r²SCAN": 0.958, "LDA": 0.952, "PBE0": 0.957, "ωB97M-V": 0.958, "Hartree–Fock": 0.963, "MP2": 0.959, "CCSD(T)": 0.96, "ZBL": 0.942, "Kr–C": 0.942, "Molière": 1.09}, "formulas'_errors_in_%_of_r²SCAN's_area": {"ZBL": -1.6, "Kr–C": -1.6, "Molière": 14.3}, "nuclear_stopping": {"F on Sb": {"energy_in_the_laboratory_eV": 1156, "eV_Å²": {"r²SCAN": 259.0, "ZBL": 254.0}}, "Sb on F": {"energy_in_the_laboratory_eV": 7409, "eV_Å²": {"r²SCAN": 1660.0, "ZBL": 1630.0}}}}, {"energy_eV": 3000, "area_Å²": {"r²SCAN": 0.445, "LDA": 0.443, "PBE0": 0.445, "ωB97M-V": 0.445, "Hartree–Fock": 0.446, "MP2": 0.445, "CCSD(T)": 0.446, "ZBL": 0.435, "Kr–C": 0.435, "Molière": 0.47}, "formulas'_errors_in_%_of_r²SCAN's_area": {"ZBL": -2.3, "Kr–C": -2.3, "Molière": 5.6}, "nuclear_stopping": {"F on Sb": {"energy_in_the_laboratory_eV": 3468, "eV_Å²": {"r²SCAN": 360.0, "ZBL": 352.0}}, "Sb on F": {"energy_in_the_laboratory_eV": 22227, "eV_Å²": {"r²SCAN": 2310.0, "ZBL": 2260.0}}}}]}, "electronic_states": {"about": "In r²SCAN. The screening is the energy as a share of the bare nuclei's repulsion. The spin is the excess of electrons with one spin over those with the other, or 2S. Where S² is well over S(S + 1), the determinant mixes several spin states, and its spin needn't be the true ground state's. Other methods' spins are given where their lowest configuration's differs. A dipole is positive if the second atom's end is. The next configuration's energy is over the lowest's, and is given only where one that was run lies within 1 eV. It has to differ in its numbers of σ, π, δ or φ electrons, or of doubly filled orbitals.", "values": [{"distance_Å": 0.2, "screening": 0.255, "electrons": "24 σ, 28 π, 8 δ", "spin": 0, "S²": 0.0, "highest_filled_level_eV": -7.83, "dipole_D": -1.54, "starts_tried": 4}, {"distance_Å": 0.25, "screening": 0.196, "electrons": "24 σ, 28 π, 8 δ", "spin": 0, "S²": 0.0, "highest_filled_level_eV": -7.64, "dipole_D": -2.15, "starts_tried": 5}, {"distance_Å": 0.3, "screening": 0.155, "electrons": "24 σ, 28 π, 8 δ", "spin": 0, "S²": 0.0, "highest_filled_level_eV": -7.25, "dipole_D": -2.79, "starts_tried": 5}, {"distance_Å": 0.35, "screening": 0.126, "electrons": "24 σ, 28 π, 8 δ", "spin": 0, "S²": 0.0, "highest_filled_level_eV": -6.2, "dipole_D": -3.66, "starts_tried": 7}, {"distance_Å": 0.4, "screening": 0.104, "electrons": "24 σ, 28 π, 8 δ", "spin": 0, "S²": 0.0, "highest_filled_level_eV": -4.61, "dipole_D": -3.3, "spin_in_other_methods": {"Hartree–Fock": 2}, "next_configuration_eV": 0.58, "starts_tried": 7}, {"distance_Å": 0.45, "screening": 0.0849, "electrons": "24 σ, 28 π, 8 δ", "spin": 0, "S²": 0.0, "highest_filled_level_eV": -3.5, "dipole_D": -2.72, "spin_in_other_methods": {"Hartree–Fock": 2}, "next_configuration_eV": 0.32, "starts_tried": 8}, {"distance_Å": 0.5, "screening": 0.0692, "electrons": "24 σ, 28 π, 8 δ", "spin": 0, "S²": 0.0, "highest_filled_level_eV": -3.0, "dipole_D": -1.67, "spin_in_other_methods": {"Hartree–Fock": 2}, "next_configuration_eV": 0.87, "starts_tried": 10}, {"distance_Å": 0.6, "screening": 0.0466, "electrons": "24 σ, 28 π, 8 δ", "spin": 0, "S²": 0.0, "highest_filled_level_eV": -4.24, "dipole_D": -0.62, "starts_tried": 7}, {"distance_Å": 0.7, "screening": 0.0324, "electrons": "24 σ, 28 π, 8 δ", "spin": 0, "S²": 0.0, "highest_filled_level_eV": -4.64, "dipole_D": -1.27, "starts_tried": 8}, {"distance_Å": 0.8, "screening": 0.0232, "electrons": "24 σ, 28 π, 8 δ", "spin": 0, "S²": 0.0, "highest_filled_level_eV": -4.57, "dipole_D": -1.9, "next_configuration_eV": 0.87, "starts_tried": 8}, {"distance_Å": 0.9, "screening": 0.0167, "electrons": "25 σ, 27 π, 8 δ", "spin": 2, "S²": 2.01, "highest_filled_level_eV": -3.89, "dipole_D": -3.32, "next_configuration_eV": 0.01, "starts_tried": 16}, {"distance_Å": 1.0, "screening": 0.0113, "electrons": "26 σ, 26 π, 8 δ", "spin": 2, "S²": 2.01, "highest_filled_level_eV": -4.71, "dipole_D": -3.44, "starts_tried": 13}, {"distance_Å": 1.1, "screening": 0.00722, "electrons": "26 σ, 26 π, 8 δ", "spin": 2, "S²": 2.01, "highest_filled_level_eV": -4.49, "dipole_D": -2.66, "starts_tried": 11}, {"distance_Å": 1.2, "screening": 0.00432, "electrons": "26 σ, 26 π, 8 δ", "spin": 2, "S²": 2.01, "highest_filled_level_eV": -4.48, "dipole_D": -2.08, "starts_tried": 10}, {"distance_Å": 1.3, "screening": 0.00233, "electrons": "26 σ, 26 π, 8 δ", "spin": 2, "S²": 2.01, "highest_filled_level_eV": -4.57, "dipole_D": -1.52, "starts_tried": 10}, {"distance_Å": 1.4, "screening": 0.000976, "electrons": "26 σ, 26 π, 8 δ", "spin": 2, "S²": 2.01, "highest_filled_level_eV": -4.71, "dipole_D": -0.95, "starts_tried": 10}, {"distance_Å": 1.5, "screening": 7.61e-05, "electrons": "26 σ, 26 π, 8 δ", "spin": 2, "S²": 2.01, "highest_filled_level_eV": -4.88, "dipole_D": -0.36, "starts_tried": 10}, {"distance_Å": 1.6, "screening": -0.000511, "electrons": "26 σ, 26 π, 8 δ", "spin": 2, "S²": 2.01, "highest_filled_level_eV": -5.07, "dipole_D": 0.24, "starts_tried": 10}, {"distance_Å": 1.8, "screening": -0.00111, "electrons": "26 σ, 26 π, 8 δ", "spin": 2, "S²": 2.01, "highest_filled_level_eV": -5.45, "dipole_D": 1.45, "starts_tried": 10}]}, "convergence_with_the_basis": [{"distance_Å": 0.3, "r²SCAN_eV": {"double_zeta": 3438.8, "triple_zeta": 3413.5, "quadruple_zeta": 3410.8}, "triple_over_quadruple_in_%": 0.1}, {"distance_Å": 0.7, "r²SCAN_eV": {"double_zeta": 311.8, "triple_zeta": 305.9, "quadruple_zeta": 305.1}, "triple_over_quadruple_in_%": 0.3}, {"distance_Å": 1.2, "r²SCAN_eV": {"double_zeta": 24.11, "triple_zeta": 23.82, "quadruple_zeta": 23.78}, "triple_over_quadruple_in_%": 0.2}, {"distance_Å": 1.4, "r²SCAN_eV": {"double_zeta": 4.791, "triple_zeta": 4.606, "quadruple_zeta": 4.578}, "triple_over_quadruple_in_%": 0.6}], "against_VASP": {"about": "How close VASP's PAW files can come. These are other runs than those above: r²SCAN without spin and with Fermi smearing of 0.3 eV, for the pair and its atoms, so that both codes treat spin and occupations alike. The values are free energies. VASP had its PBE-made files, a cubic box of 11 Å and the stated cutoff. Its error is against PySCF with all electrons, and includes those of its frozen cores, its overlapping spheres, its cutoff and its box, and that of PySCF's basis. The box's reached 3.5% in tests with Cs, at 3 eV. VASP's error is given as a percentage only where the all-electron repulsion is over 3 eV. A null is a run that didn't converge or finish, as VASP's may not where its spheres overlap far.", "values": [{"distance_Å": 0.8, "all_electrons_eV": 190.3, "VASP_eV": {"F and Sb at 400 eV": 114.1, "F_h_GW and Sb_sv_GW at 900 eV": 209.1}, "error_in_%": {"F and Sb at 400 eV": -40.0, "F_h_GW and Sb_sv_GW at 900 eV": 9.8}}, {"distance_Å": 0.9, "all_electrons_eV": 121.2, "VASP_eV": {"F and Sb at 400 eV": 77.21, "F_h_GW and Sb_sv_GW at 900 eV": 128.1}, "error_in_%": {"F and Sb at 400 eV": -36.3, "F_h_GW and Sb_sv_GW at 900 eV": 5.7}}, {"distance_Å": 1.0, "all_electrons_eV": 73.6, "VASP_eV": {"F and Sb at 400 eV": 51.89, "F_h_GW and Sb_sv_GW at 900 eV": 76.3}, "error_in_%": {"F and Sb at 400 eV": -29.5, "F_h_GW and Sb_sv_GW at 900 eV": 3.7}}, {"distance_Å": 1.1, "all_electrons_eV": 42.37, "VASP_eV": {"F and Sb at 400 eV": 33.6, "F_h_GW and Sb_sv_GW at 900 eV": 43.23}, "error_in_%": {"F and Sb at 400 eV": -20.7, "F_h_GW and Sb_sv_GW at 900 eV": 2.0}}, {"distance_Å": 1.2, "all_electrons_eV": 22.8, "VASP_eV": {"F and Sb at 400 eV": 20.19, "F_h_GW and Sb_sv_GW at 900 eV": 22.97}, "error_in_%": {"F and Sb at 400 eV": -11.4, "F_h_GW and Sb_sv_GW at 900 eV": 0.8}}, {"distance_Å": 1.3, "all_electrons_eV": 10.8, "VASP_eV": {"F and Sb at 400 eV": 10.57, "F_h_GW and Sb_sv_GW at 900 eV": 10.82}, "error_in_%": {"F and Sb at 400 eV": -2.2, "F_h_GW and Sb_sv_GW at 900 eV": 0.1}}, {"distance_Å": 1.4, "all_electrons_eV": 3.576, "VASP_eV": {"F and Sb at 400 eV": 3.932, "F_h_GW and Sb_sv_GW at 900 eV": 3.566}, "error_in_%": {"F and Sb at 400 eV": 9.9, "F_h_GW and Sb_sv_GW at 900 eV": -0.3}}, {"distance_Å": 1.5, "all_electrons_eV": -0.694, "VASP_eV": {"F and Sb at 400 eV": -0.39, "F_h_GW and Sb_sv_GW at 900 eV": -0.707}}, {"distance_Å": 1.6, "all_electrons_eV": -3.138, "VASP_eV": {"F and Sb at 400 eV": -2.997, "F_h_GW and Sb_sv_GW at 900 eV": -3.146}}, {"distance_Å": 1.8, "all_electrons_eV": -5.082, "VASP_eV": {"F and Sb at 400 eV": -5.095, "F_h_GW and Sb_sv_GW at 900 eV": -5.091}}, {"distance_Å": 2.0, "all_electrons_eV": -5.229, "VASP_eV": {"F and Sb at 400 eV": -5.262, "F_h_GW and Sb_sv_GW at 900 eV": -5.236}}]}, "run_times": ["a free atom's levels in PySCF, in r²SCAN and then Hartree–Fock, to choose its frozen core, 2 runs (1 atoms): 3 to 17 s each on 16 vCPUs (AMD EPYC).", "all-electron runs of a free atom in PySCF: a search of its configurations in r²SCAN, and then LDA, PBE0, ωB97M-V, Hartree–Fock, MP2 and CCSD(T), 2 runs (1 atoms): 6 to 54 s each on 16 vCPUs (AMD EPYC).", "all-electron runs of the pair at each distance in PySCF: a search of its configurations in r²SCAN, and then LDA, PBE0, ωB97M-V, Hartree–Fock, MP2 and CCSD(T) (2 atoms): 1,282 s on 32 vCPUs (AMD EPYC).", "a search of the pair's configurations, in all-electron Hartree–Fock in PySCF (2 atoms): 179 s on 16 vCPUs (Intel Xeon).", "all-electron r²SCAN single points without spin in PySCF, of the pair and its atoms (2 atoms): 50 s on 16 vCPUs (AMD EPYC)."]}